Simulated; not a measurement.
{"formula": "C12H34B12N4", "space_group": "P-1", "property": "orbital make-up of the electronic states", "method": {"name": "r²SCAN+rVV10, with Löwdin's projections of the states", "program": "our DFT code", "known_error": "In our tests on 61 crystals, our DFT code and VASP agreed within 0.05 eV on a centre and 1 point on a share nine times in ten, but another choice of orbitals often changes a share by 10 to 60% of itself, and typically moves a centre by 0.1 eV, or by 0.3 for an early metal's d and 0.7 for a metal's p."}, "notes": ["Our DFT code projects the states on free atoms' orbitals, made orthogonal by Löwdin's method, and our own script averages over energy, so counts and shares are approximate.", "A shell's centre is the mean energy of the middle 80% of its filled states, over all its element's atoms, and its marks are the means around their 10% and 90% points. Its count includes its share of the bonds, so a formally empty shell has one too.", "Energies are from the valence-band top, and states are counted down to −12 eV. A shell may have gaps between its marks, so its centre is a mean and needn't be a level. Weight in a distant band can pull a mark far out, and the centre too.", "The shares of the highest filled and the lowest empty state are means over any states that are degenerate with them. Those within 0.3 eV can differ, since a flatter band nearby can outweigh that state.", "The rest of the states lies in shells that aren't named, such as most elements' outer s, or in no orbital, as between the atoms.", "The remaining notes are on the crystal's structure and ground state.", "In a crystal of molecules, the gap in r²SCAN+rVV10 was typically 35 to 45% narrower than by G₀W₀ in our tests."], "caution": "Some of these results are doubtful; see the notes after them.", "values": {"filled_shells": {"C 2p": {"electrons_per_atom": 2.9, "centre_eV": -4.82, "lower_mark_eV": -8.8, "upper_mark_eV": -1.2}, "H 1s": {"electrons_per_atom": 0.8, "centre_eV": -3.99, "lower_mark_eV": -8.6, "upper_mark_eV": -0.7}, "B 2p": {"electrons_per_atom": 2.4, "centre_eV": -1.97, "lower_mark_eV": -7.0, "upper_mark_eV": -0.1}, "N 2p": {"electrons_per_atom": 3.1, "centre_eV": -5.78, "lower_mark_eV": -10.5, "upper_mark_eV": -1.4}}, "shares_within_0.3_eV_of_the_valence_band_top_percent": {"B 2p": 77, "H 1s": 13, "C 2p": 9, "N 2p": 1, "the rest": 1}, "shares_within_0.3_eV_of_the_conduction_band_bottom_percent": {"C 2p": 54, "N 2p": 35, "H 1s": 4, "B 2p": 1, "the rest": 7}, "shares_of_the_highest_filled_state_percent": {"B 2p": 63, "C 2p": 31, "N 2p": 3, "H 1s": 2, "the rest": 1}, "shares_of_the_lowest_empty_state_percent": {"C 2p": 52, "N 2p": 34, "H 1s": 4, "B 2p": 2, "the rest": 8}}, "structure": {"cell": {"a": 8.118, "b": 8.275, "c": 8.704, "alpha": 69.33, "beta": 83.43, "gamma": 68.15}, "sites": [["C", "2i", 0.0814, 0.2289, 0.0711], ["C", "2i", 0.0778, 0.204, 0.7947], ["C", "2i", 0.145, 0.1078, 0.5483], ["C", "2i", 0.2334, 0.2688, 0.1173], ["C", "2i", 0.2637, 0.9607, 0.9761], ["C", "2i", 0.2807, 0.9271, 0.832], ["H", "2i", 0.0231, 0.6633, 0.2626], ["H", "2i", 0.032, 0.6457, 0.9829], ["H", "2i", 0.021, 0.2207, 0.5002], ["H", "2i", 0.0348, 0.1411, 0.1786], ["H", "2i", 0.1458, -0.0199, 0.5382], ["H", "2i", 0.1612, 0.4694, 0.4782], ["H", "2i", 0.188, 0.3446, 0.2037], ["H", "2i", 0.2152, 0.8392, 0.3407], ["H", "2i", 0.2225, 0.6425, 0.7091], ["H", "2i", 0.2574, 0.1402, 0.4829], ["H", "2i", 0.2855, 0.3504, 0.0092], ["H", "2i", 0.3301, 0.8771, 0.0933], ["H", "2i", 0.3412, 0.1401, 0.1776], ["H", "2i", 0.3634, 0.809, 0.7983], ["H", "2i", 0.3894, 0.5481, 0.1769], ["H", "2i", 0.4093, 0.229, 0.7746], ["H", "2i", 0.508, 0.1716, 0.4477], ["B", "2i", 0.3021, 0.4822, 0.4865], ["B", "2i", 0.3333, 0.6976, 0.4072], ["B", "2i", 0.3384, 0.5834, 0.6227], ["B", "2i", 0.4353, 0.5278, 0.3109], ["B", "2i", 0.4453, 0.3424, 0.6607], ["B", "2i", 0.5047, 0.3083, 0.4684], ["N", "2i", 0.1359, 0.1335, 0.9502], ["N", "2i", 0.1636, 0.0804, 0.721]], "relaxed_in": "r²SCAN+rVV10", "starting_structure": "a measured one from the Crystallography Open Database"}, "ground_state": {"method": "r²SCAN+rVV10", "program": "our DFT code", "energy_above_hull_meV_per_atom": 226, "magnetic_order": "none"}, "notes_on_the_results": {"notes": ["What a shell has below the lowest energy that is counted, as in the 2s bands of N, O and F, is left out, so its count can be short. That limit may run through a band here, so the marks and centres of N 2p may depend on it.", "The remaining notes are on the crystal's structure and ground state.", "Its volume ends 8% smaller than in the measured structure from which it began. The calculation leaves out thermal and zero-point expansion."]}, "run_times": {"this_property": ["Our DFT code, r²SCAN+rVV10 single point with density of states (62 atoms, 48 k-points, 448-point k-mesh for the density of states): 2.1 min on 16 vCPUs (AMD EPYC)."]}}